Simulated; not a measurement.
{"kind": "a ferroelectric domain wall in a random alloy", "material": "Al₀.₈₃₃B₀.₁₆₇N", "phase": "wurtzite (P6₃mc), whose non-polar parent has flat hexagonal layers. That phase is assumed, and needn't be the stable one, nor switch in practice", "condition": "on its own relaxed lattice", "wall": "180° wall on (10-10), the zigzag inversion boundary IDB*", "method": "Plane-wave PAW DFT at 0 K, with no applied field and no zero-point energy, in the DFT code, whose builds are named with the runs below. The main method is r²SCAN+rVV10, on whose forces the structures were relaxed. The periodic cell has 216 sites and two walls, and is 24 Å long. It holds one random arrangement (number 2), with the guests spread evenly over the planes, and its lattice is the single domain's, relaxed in the host's shape. The wall's energy is the mean of four walls, from two cells in which the domains have changed places, so that the alloy's local preference for either domain cancels. One wall was then put at four places, 2.6 Å apart, which climbing elastic bands join, with the wall held flat, so that all the rows of atoms in one plane reverse together. A wall that moves row by row meets lower barriers. The learned potential PET-MAD proposed starts and steps. It relaxed 6 shaken copies of each single domain, 11 of each place of the wall and several starting paths for each band, and DFT tried the lowest. A copy of a single domain in which a row had reversed wasn't counted, though in a rich alloy one can be lower. The values in r²SCAN, PBEsol, LDA and HSE06 are single points on the main method's structures, stretched as each one's lattice of the pure host is, which tend to agree better than separate relaxations would. In a rich alloy the pure host's stretch leaves the other methods under stress. The DFT code's energies are on a shifted 2×2×1 k-mesh, at a cutoff of 540 eV (510 in HSE06). Its search for lower electronic states was on for each of those points, which were closed shells, without spin.", "numerical_checks": "One arrangement in a small cell is only a sample. Along one series of AlScN the wall's energy strayed from a smooth trend by up to about 20%. Barriers hold only for the cell that is named, since in AlN eight lone defects' effects on one changed by 100% of their mean size, on average, in a cell of twice the area.", "series": ["The 180° wall on (10-10), the zigzag inversion boundary IDB*, in AlN alloyed with B, in arrangement 2, changing the share of its Al that is replaced", "The 180° wall on (10-10), the zigzag inversion boundary IDB*, in AlN with about 17% of its Al replaced, in arrangement 2, changing the guests"], "lab_check": "No measured barrier or binding energy was found, nor any directly measured wall energy, so those are unchecked. The main method met five of six marks on walls' structure and gap, which were set beforehand. At GaN's (10-10) wall one domain's Ga layers lie 7.5 pm along c from the other's N layers, against a measured 8 ± 1 (7% less), and the wall expands by 4.7 pm, against 0 ± 4, which is the miss (1.7% of the planes' spacing; Labat et al., doi:10.1021/acsnano.5b03857). That plane is lower than (11-20), as is seen. The gap there is unchanged within 0.4%, where luminescence suggests a fall of 0.55% (arXiv:1607.04036). That met its mark only barely, so small changes of a gap shouldn't be trusted. In GaN with 31% Sc, the steps between facing columns are 2% larger for the metals, and 15% smaller for N, than those imaged in a film that its authors modelled at that share (arXiv:2312.08645).", "wall_energy_mJ_per_m2": {"r²SCAN+rVV10": 231, "r²SCAN": 219, "PBEsol": 224, "LDA": 239, "HSE06": 219}, "mean_barrier_of_the_three_steps_in_both_directions_mJ_per_m2": {"r²SCAN+rVV10": 495, "r²SCAN": 492, "PBEsol": 474, "LDA": 502, "HSE06": 502}, "agreement": "The methods agree on the sign of the wall's energy, and span 8% of the largest value. The methods agree on the sign of the mean barrier to one step of the wall, and span 6% of the largest value.", "frame": "The wall lies in the xy plane, with the domain A above it and B below, and a step moves it upwards, so that B grows. From the non-polar parent, A's cations are shifted against its anions towards +x, and B's towards −x, and at a 90° wall both towards +z as well. A row is a line of atoms along x.", "steps": [{"band": 1, "cations_in_the_rows_that_reverse": {"B": 2, "Al": 10}, "barrier_upwards_and_downwards_eV": {"r²SCAN+rVV10": [2.127, 2.427], "r²SCAN": [2.113, 2.408], "PBEsol": [2.038, 2.349], "LDA": [2.155, 2.475], "HSE06": [2.116, 2.43]}}, {"band": 2, "cations_in_the_rows_that_reverse": {"Al": 10, "B": 2}, "barrier_upwards_and_downwards_eV": {"r²SCAN+rVV10": [2.466, 2.516], "r²SCAN": [2.44, 2.505], "PBEsol": [2.361, 2.398], "LDA": [2.463, 2.49], "HSE06": [2.476, 2.546]}}, {"band": 3, "cations_in_the_rows_that_reverse": {"B": 2, "Al": 10}, "barrier_upwards_and_downwards_eV": {"r²SCAN+rVV10": [3.489, 3.232], "r²SCAN": [3.491, 3.239], "PBEsol": [3.381, 3.13], "LDA": [3.495, 3.223], "HSE06": [3.594, 3.317]}}], "in_r²SCAN+rVV10": {"lattice_Å": {"a": 3.018, "c": 4.843}, "shift_between_the_domains_as_a_share_of_the_pure_host's": 0.979, "wall's_area_in_the_cell_Å2": 87.7, "pure_host's_wall_energy_mJ_per_m2": 257, "bonds_and_charges": {"about": "An ion's neighbours are the counter-ions within 1.27 times the mean of its three shortest bonds.", "in_a_single_domain": {"Al": {"ions_by_number_of_neighbours": {"4": 90}, "shortest_mean_longest_bond_Å": [1.811, 1.879, 1.977], "least_and_most_Bader_charge": [2.49, 2.51]}, "N": {"least_and_most_Bader_charge": [-2.51, -2.29]}, "B": {"ions_by_number_of_neighbours": {"4": 18}, "shortest_mean_longest_bond_Å": [1.571, 1.655, 1.738], "least_and_most_Bader_charge": [2.17, 2.22]}}, "within_2.9_Å_of_the_walls": {"Al": {"ions_by_number_of_neighbours": {"4": 40}, "shortest_mean_longest_bond_Å": [1.805, 1.875, 1.972], "least_and_most_Bader_charge": [2.49, 2.51]}, "N": {"least_and_most_Bader_charge": [-2.52, -2.3]}, "B": {"ions_by_number_of_neighbours": {"4": 8}, "shortest_mean_longest_bond_Å": [1.576, 1.641, 1.706], "least_and_most_Bader_charge": [2.19, 2.24]}}}}, "gap_on_the_k-mesh,_which_misses_Γ,_in_a_single_domain_and_with_the_walls_eV": {"r²SCAN+rVV10": [5.41, 5.4], "HSE06": [6.17, 6.16]}, "structure_in_r²SCAN+rVV10": {"about": "The atoms within 2.9 Å of the plane where the domains were joined, in Å.", "cell": [[9.686, 0.0, 0.0], [0.0, 9.055, 0.0], [0.023, 1.504, 23.564]], "atoms": ["B -0.404 6.032 -1.730", "N 2.671 6.059 -1.757", "Al -0.385 0.015 -1.712", "N 2.688 0.017 -1.763", "Al -0.353 2.991 -1.737", "N 2.611 3.042 -1.968", "Al 4.505 6.014 -1.692", "N 7.664 6.046 -1.721", "Al 4.532 0.053 -1.822", "N 7.406 0.195 -1.674", "Al 4.499 3.023 -1.771", "N 7.428 2.842 -1.665", "Al 2.087 7.575 -0.904", "N 0.144 7.415 -0.935", "Al 2.131 1.521 -0.920", "N 0.272 1.503 -0.830", "Al 2.027 4.540 -1.016", "N 0.092 4.681 -1.014", "Al 6.979 7.594 -0.897", "N 5.084 7.584 -0.948", "B 6.834 1.509 -0.904", "N 5.191 1.521 -0.947", "Al 6.959 4.496 -0.875", "N 5.054 4.510 -0.747", "Al 0.328 7.581 0.964", "N 2.277 7.730 0.986", "Al 0.394 1.465 1.009", "N 2.333 1.367 0.989", "Al 0.280 4.558 0.860", "N 2.147 4.505 0.836", "Al 5.097 7.580 0.936", "N 7.004 7.576 0.933", "Al 5.134 1.521 0.908", "N 7.043 1.490 0.706", "B 5.266 4.525 0.902", "N 6.884 4.536 0.963", "B 2.766 9.088 1.812", "N -0.239 9.060 1.964", "Al 2.826 3.028 1.727", "N -0.253 3.027 1.725", "Al 2.799 6.032 1.691", "N -0.262 6.044 1.756", "Al 7.569 9.093 1.747", "N 4.450 9.101 1.969", "Al 7.566 2.989 1.685", "N 4.698 3.188 1.655", "Al 7.564 6.050 1.757", "N 4.673 5.871 1.618"]}, "run_times": ["r²SCAN+rVV10 relaxation of the unit cell, with starts or steps proposed by the learned potential PET-MAD, and its Berry phases (4 atoms): 26 s on 8 vCPUs (AMD EPYC).", "r²SCAN+rVV10 relaxations and elastic bands of a clean wall in the DFT code, with starts or steps proposed by the learned potential PET-MAD (36 atoms): 259 s on 8 vCPUs (AMD EPYC).", "r²SCAN+rVV10 single points, with a search for lower electronic states (36 atoms): 39 s on 8 vCPUs (AMD EPYC).", "r²SCAN+rVV10 relaxations of the alloy's two single domains, in the DFT code, with starts or steps proposed by the learned potential PET-MAD (216 atoms): 168 s on 16 vCPUs (AMD EPYC).", "r²SCAN+rVV10 relaxations of the alloy with the wall at one place, in the DFT code, with starts or steps proposed by the learned potential PET-MAD, 5 runs (216 atoms): 142 to 220 s each on 16 vCPUs (AMD EPYC).", "r²SCAN+rVV10 elastic bands of one step of the wall, in the DFT code, with starts or steps proposed by the learned potential PET-MAD, 3 runs (216 atoms): 783 to 2,168 s each on 16 vCPUs (AMD EPYC).", "r²SCAN+rVV10 single points, with a search for lower electronic states (216 atoms): 242 s on 16 vCPUs (AMD EPYC).", "r²SCAN relaxation of the unit cell, with starts or steps proposed by the learned potential PET-MAD, and its Berry phases (4 atoms): 22 s on 8 vCPUs (AMD EPYC).", "r²SCAN single points, with a search for lower electronic states (216 atoms): 207 s on 16 vCPUs (AMD EPYC).", "PBEsol relaxation of the unit cell, with starts or steps proposed by the learned potential PET-MAD, and its Berry phases (4 atoms): 20 s on 8 vCPUs (AMD EPYC).", "PBEsol single points, with a search for lower electronic states (216 atoms): 146 s on 16 vCPUs (AMD EPYC).", "LDA relaxation of the unit cell, with starts or steps proposed by the learned potential PET-MAD, and its Berry phases (4 atoms): 17 s on 8 vCPUs (AMD EPYC).", "LDA single points, with a search for lower electronic states (216 atoms): 127 s on 16 vCPUs (AMD EPYC).", "HSE06 relaxation of the unit cell, with starts or steps proposed by the learned potential PET-MAD (4 atoms): 19 s on 8 vCPUs (AMD EPYC).", "HSE06 single points, with a search for lower electronic states (216 atoms): 98 s on one H200."]}